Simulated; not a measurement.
{"formula": "Ca2SiO4", "space_group": "P2_1/c", "property": "Seebeck coefficient against doping and temperature", "of": {"carriers": "holes"}, "method": {"name": "Boltzmann equation at a constant relaxation time, on r²SCAN's bands with spin–orbit coupling", "program": "The DFT code and BoltzTraP2 26.3.1", "known_error": "In our only tests with gaps over 1 eV in r²SCAN, on three oxides and TiCoSb, whose gaps reach 2.2 eV, it fell short of all 14 measured coefficients, typically by a third. Our checks add no k-points between the lines that a note describes, so a value can occasionally be off by several times what they show, above all where many bands cross near an edge, as in a supercell."}, "notes": ["Each mass is that of one parabolic band with as many holes and the same conductivity or Seebeck coefficient.", "The values without an axis are for grains of all orientations side by side. In so low a symmetry the axes are the conductivity's principal ones, which are found anew at each doping and temperature.", "While one sign of carrier conducts, the coefficient depends on how the relaxation time changes with energy, and not on its length. The second set of values has scattering in proportion to the density of states, which in doped crystals missed measurements by more, nearly always falling short, and sometimes had the wrong sign.", "Doping only moves the Fermi level in the static crystal's bands, which is crude at 10²¹ per cm³. Phonon drag and polarons are left out, and whether the crystal can be so doped or so heated isn't calculated.", "The remaining notes are on the crystal's structure and ground state.", "A real form can lie above another if it is made at high pressure or temperature. DFT can also misrank two forms, as r²SCAN puts rutile above anatase, and hcp Co above bcc.", "The gap in r²SCAN is typically 20 to 30% too narrow, by our tests."], "caution": "Some of these results are doubtful; see the notes after them.", "values": {"net_doping_per_cm3": [1e+18, 1e+19, 1e+20, 1e+21], "seebeck_coefficient_microvolt_per_K": {"300 K": [772, 574, 374, 171], "600 K": [821, 622, 424, 225], "900 K": [851, 653, 454, 256]}, "seebeck_coefficient_with_scattering_by_density_of_states_microvolt_per_K": {"300 K": [793, 594, 396, 192], "600 K": [823, 625, 426, 224], "900 K": [844, 646, 447, 247]}, "seebeck_coefficient_by_axis_microvolt_per_K": {"best conducting": {"300 K": [757, 559, 360, 153], "600 K": [805, 606, 408, 209], "900 K": [837, 639, 441, 242]}, "second": {"300 K": [793, 594, 396, 196], "600 K": [832, 634, 435, 235], "900 K": [854, 656, 457, 257]}, "third": {"300 K": [803, 604, 405, 202], "600 K": [852, 653, 455, 256], "900 K": [880, 681, 483, 284]}}, "conductivity_over_relaxation_time_1e18_per_ohm_m_s": {"300 K": [0.0017, 0.017, 0.17, 1.5], "600 K": [0.0012, 0.012, 0.12, 1.1], "900 K": [0.00097, 0.0097, 0.097, 0.93]}, "conductivity_over_relaxation_time_by_axis_1e18_per_ohm_m_s": {"best conducting": {"300 K": [0.0031, 0.031, 0.31, 2.8], "600 K": [0.002, 0.02, 0.2, 1.8], "900 K": [0.0015, 0.015, 0.15, 1.4]}, "second": {"300 K": [0.0011, 0.011, 0.11, 1.1], "600 K": [0.00097, 0.0097, 0.096, 0.94], "900 K": [0.0008, 0.008, 0.079, 0.77]}, "third": {"300 K": [0.00072, 0.0072, 0.072, 0.71], "600 K": [0.00068, 0.0068, 0.068, 0.67], "900 K": [0.00062, 0.0062, 0.062, 0.61]}}, "fermi_level_below_the_valence_band_top_eV": {"300 K": [-0.19, -0.13, -0.07, -0.01], "600 K": [-0.42, -0.3, -0.18, -0.05], "900 K": [-0.66, -0.48, -0.3, -0.11]}, "conductivity_mass_in_electron_masses": {"300 K": [17, 17, 17, 18], "600 K": [23, 23, 23, 25], "900 K": [29, 29, 29, 30]}, "seebeck_mass_in_electron_masses": {"300 K": [8.6, 8.6, 8.5, 7.4], "600 K": [6.3, 6.3, 6.3, 6.0], "900 K": [5.3, 5.3, 5.3, 5.1]}, "highest_power_factor_over_relaxation_time_1e10_W_per_m_K2_s": {"300 K": 4.5, "600 K": 5.8, "900 K": 6.1}, "doping_at_that_power_factor_per_cm3": {"300 K": 8e+20, "600 K": 1e+21, "900 K": 1e+21}, "seebeck_coefficient_at_that_power_factor_microvolt_per_K": {"300 K": 195, "600 K": 225, "900 K": 256}, "gap_of_these_bands_eV": 5.05}, "structure": {"cell": {"a": 8.336, "b": 9.636, "c": 9.965, "beta": 97.06}, "sites": [["Ca", "4e", 0.1234, 0.0491, 0.2904], ["Ca", "4e", 0.1716, 0.0788, 0.9284], ["Ca", "4e", 0.3206, 0.0745, 0.5965], ["Ca", "4e", 0.3996, 0.7171, 0.5624], ["Si", "4e", 0.0199, 0.7042, 0.9299], ["Si", "4e", 0.4519, 0.0691, 0.1934], ["O", "4e", 0.0659, 0.1217, 0.7042], ["O", "4e", 0.0393, 0.6304, 0.4019], ["O", "4e", 0.1136, 0.1926, 0.4627], ["O", "4e", 0.1912, 0.6275, -0.0174], ["O", "4e", 0.2868, -0.0139, 0.1337], ["O", "4e", 0.4006, 0.0355, 0.8308], ["O", "4e", 0.4508, 0.0905, 0.3572], ["O", "4e", 0.4611, 0.217, 0.1172]], "relaxed_in": "r²SCAN", "starting_structure": "a measured one from the Crystallography Open Database"}, "ground_state": {"method": "r²SCAN", "program": "dft", "energy_above_hull_meV_per_atom": 16, "magnetic_order": "none"}, "notes_on_the_results": {"notes": ["The holes are so heavy that they may hop rather than move in bands, which the calculation assumes.", "The bands have a gap of 5.05 eV, against a gap of 5.05 eV without spin–orbit coupling.", "Within 0.3 eV of their top, the valence bands have maxima at the zone-boundary point k = (0, 0.5, 0.5) (one valley), at the zone-boundary point k = (0, 0.5, 0) (one valley), at Γ (one valley, 0.07 eV lower), at the zone-boundary point k = (0, 0.5, 0.5) (one valley, 0.10 eV lower) and further off at other points. Here k is in the reciprocal axes of the conventional cell. Valleys with a barrier of under 15 meV between them count as one. Where two bands cross, the interpolation can make the crossing look like a valley.", "The sums count the calculated bands' states within 1.2 eV of the band edges, with BoltzTraP2's limit on the Fermi function's argument (fd._FD_XMAX) set to 60. For the second set, our script finds the mean squared velocity at each energy in bins of 0.005 meV, on up to eight randomly shifted k-meshes.", "BoltzTraP2 interpolated the bands from 277 k-points that symmetry leaves distinct, and misses further points near the edges by about 2 meV. The crystal's lattice planes lie up to 9.9 Å apart, so each k-point near a band edge was put on a line of 12 across the zone, at right angles to those planes. As a check, the sums were repeated with lines of half as many, and with a Fourier series that is smoother from one line to the next, each time with other random shifts. That changes the given tables of Seebeck coefficients and conductivities by 5% or less, with a coefficient's size taken as at least 86 μV/K and at most 500.", "The highest power factor is sought among the dopings of 10¹⁷ to 10²¹ per cm³ that give the coefficient the carriers' own sign, and leave the Fermi level within 0.5 eV of the gap. At 600 and 900 K it is still rising at one of those limits.", "The remaining notes are on the crystal's structure and ground state.", "The crystal lies 16 meV per atom above another structure of this formula, a measured one (COD 9014595) in space group Pnma."]}, "run_times": {"this_property": ["r²SCAN+SOC single point with band energies, 3 runs (56 atoms, 12 k-points): from 74 s (bands at 20 k-points) to 7.0 min (bands at 68 k-points) on 16 vCPUs (Intel Xeon), summing to 10 min.", "r²SCAN+SOC single point with band energies, 2 runs (56 atoms, 12 k-points, bands at 97 k-points): 5.8 to 27 min each on 16 vCPUs (Intel Xeon).", "BoltzTraP2, band interpolation and Boltzmann transport, 3 runs (56 atoms, 38 bands): from 27 s (277 irreducible k-points) to 33 s (184 irreducible k-points) on 4 vCPUs (AMD EPYC), summing to 90 s.", "BoltzTraP2, band interpolation and search for valleys (56 atoms, 38 bands, 89 irreducible k-points): 2 s on 4 vCPUs (AMD EPYC).", "Together these used 12 vCPU-hours."]}}